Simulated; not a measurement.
{"formula": "TaPdAu2", "space_group": "P2_1/m", "property": "Mössbauer parameters", "of": {"nucleus": "197Au"}, "method": {"name": "r²SCAN", "program": "dft", "known_error": "Those of linear gold(I) were 11 to 38% too small, and those of square-planar gold(III) up to 1.9 mm/s off, most of all where the measured one is near zero. These runs use the DFT code's usual PAW data, as the ground state did."}, "notes": ["The hyperfine field rests on the calculated magnetic order, leaves out its orbital and dipolar parts, which can be as large, and isn't given as a value. It has hardly been tested at this nucleus, and may be several times off.", "Spin–orbit coupling is left out, which can move the gradients at and beside Ta and Au. In our tests it moved some heavy elements' by next to nothing, and Bi's in Bi₂Se₃ by over half.", "The gradients are those of the magnetic state, whose order, uneven filling of the orbitals or slight distortion can give a site a gradient or an asymmetry that the structure's symmetry forbids.", "Where the asymmetry is near 1, the signs and Vzz's axis say little.", "The line was fitted to shifts from −1.47 to +2.45 mm/s, so one outside that range may be further off."], "caution": "The crystal's structure or ground state is in some doubt; see the notes after the results.", "structure": {"cell": {"a": 6.121, "b": 3.726, "c": 6.57, "beta": 115.96}, "sites": [["Ta", "2e", 0.2046, 0.25, 0.1206], ["Pd", "2e", 0.6815, 0.25, 0.1096], ["Au", "2e", 0.4285, 0.25, 0.6203], ["Au", "2e", 0.9487, 0.25, 0.6442]], "relaxed_in": "r²SCAN", "starting_structure": "a calculated one from the Alexandria database"}, "values": {"sites": {"Au1": {"isomer_shift_mm_per_s": null, "quadrupole_splitting_mm_per_s": -0.61, "Vzz_1e21_V_per_m2": -5.69, "asymmetry": 0.16, "Vzz_axis": "at 48° to its shortest bond (to Au)", "contact_hyperfine_field_T": null}, "Au2": {"isomer_shift_mm_per_s": null, "quadrupole_splitting_mm_per_s": 0.55, "Vzz_1e21_V_per_m2": 4.59, "asymmetry": 0.89, "Vzz_axis": "along b", "contact_hyperfine_field_T": null}}}, "ground_state": {"method": "r²SCAN", "program": "dft", "energy_above_hull_meV_per_atom": 80, "magnetic_order": "antiferromagnetic", "kind_of_order_is_decided_in_this_method": false}, "notes_on_the_results": {"notes": ["The parameters are for atoms at rest. Velocities are for the γ ray of 77.3 keV. The splitting has the sign of eQVzz, for the ground level's tabulated quadrupole moment Q of +547 mb (Stone, IAEA, INDC(NDS)-0833, 2021). A site's number counts its element's sites in the structure's order.", "At Au1 the isomer shift comes out as +2.44 mm/s.", "At Au1 the calculation gives a contact hyperfine field of size 15.8 T.", "At Au2 the isomer shift comes out as +2.46 mm/s.", "At Au2 the calculation gives a contact hyperfine field of size 7.2 T.", "By Löwdin's projections in the DFT code, Au1's d orbitals hold 9.63 electrons, and dxy + dx²−y² − (dxz + dyz)/2 − dz² is +0.02, with z along the axis of Vzz; Au2's d orbitals hold 9.63 electrons, and dxy + dx²−y² − (dxz + dyz)/2 − dz² is +0.02, with z along the axis of Vzz. These counts move charge from anions to cations, so they compare only between sites with like neighbours, and to about 0.03 electron. A positive imbalance makes Vzz more positive, but uneven p orbitals, which aren't counted, often outweigh it.", "The isomer shift is against a source in Pt, from the density at the nucleus by a straight line that is fitted to the measured shifts of 12 sites. It misses those by nearly a fifth of their range, so the shift isn't given as a value.", "The remaining notes are on the crystal's structure and ground state.", "The magnetic order is undecided, since the lowest states are too close to rank with confidence. DFT often gives a metal weak moments that the real one lacks, so this one's may not be real."]}, "run_times": {"this_property": ["r²SCAN single point with electric field gradients (16 atoms, 728 k-points, spin-polarised): 4.0 min on 16 vCPUs (Intel Xeon).", "r²SCAN single point with electric field gradients on a coarser k-mesh as a check (16 atoms, 324 k-points, spin-polarised): 1.9 min on 16 vCPUs (Intel Xeon).", "r²SCAN single point (16 atoms, 336 k-points, spin-polarised): 2.0 min on 16 vCPUs (AMD EPYC).", "Together these used 2.1 vCPU-hours."]}}